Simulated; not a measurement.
{"material": "TiAl₃ on diamond(111)", "family": "contacts to diamond", "design": {"semiconductor": "diamond", "face": "(111)", "contact": "TiAl3", "termination": null}, "name": "TiAl₃ on diamond(111)", "semiconductor": "diamond", "semiconductor_face": "(111)", "contact": "TiAl3", "contact_structure": "D0₂₂", "contact_space_group": "I4/mmm", "spin": "none, so any magnetic order is left out", "terminating_element": null, "segregated_element": null, "method": "Periodic cells of alternating semiconductor and contact, each with two interfaces and its own orientation of the contact, which takes the strain. The learned potential PET-MAD chose each cell's endings and arrangement. Our DFT code then relaxed all but the semiconductor's middle in r²SCAN (PAW, 480 eV). A barrier joins r²SCAN's Fermi level to the bulk's HSE06 band edges through the electrostatic potential in that middle, with spin–orbit coupling in the valence edge. It and the interface energy are means of the cell's two interfaces. The interface energy is against the bulk semiconductor and the strained contact, whose strain energy is the learned potential's, at the chemical potentials given, which are in the middle of any range that is left free, and against the pure element for any added atoms. That with no reservoir has each cell at the potentials that favour it least, of those that the two crystals allow. A relaxation has settled once its forces are under 0.12 eV/Å and the next step promises under 0.03 eV, or once they are under 0.35 eV/Å and two steps have gained under 0.03 eV.", "check_against_measurements": {"summary": "This method failed its comparison with measurements on such contacts. Against published hole barriers of 38 contacts on bare or terminated diamond, it was 0.62 eV off (root mean square), and 0.31 eV too high on average. The difference between two contacts or terminations was 0.66 eV off, which ties with the 0.67 eV of predicting none. Compounds and interface energies are unchecked. That comparison came before terminated faces were made to keep their order, and a rerun of most of those cases was no better. The calculated gap is 5.30 eV, against a measured 5.47 (as quoted by Baumann and Nemanich, Journal of Applied Physics 83, 2072, 1998). So these values are this method's, and aren't known to be a real contact's.", "properties": {}}, "notes": ["every interface is clean and at 0 K; the search lets the outer 3 to 4 Å of each crystal mix, which for a reactive metal can take up most or all of the contact, as that may be only 11 Å thick", "the search is short and can miss the lowest arrangement, and the barriers have no image lowering or band bending", "the k-mesh is shifted to leave out the zone's centre, so states at a band's very edge aren't sampled; a negative barrier means that the Fermi level lies in the band, and its size is rough", "VASP supplied the band edges' small steps from the k-mesh to the true extrema, and the spin–orbit shift"], "electron_barrier_eV": 4.24, "hole_barrier_eV": 1.06, "hse06_band_gap_eV": 5.3, "interface_energy_J_per_m2": 3.19, "interface_energy_with_no_reservoir_J_per_m2": 3.46, "values_are": "means over the cells", "cells_without_a_result": 0, "barrier_standard_error_eV": 0.08, "barrier_standard_error_is": "from the 0.14 eV by which such a contact's cells usually scatter", "chemical_potentials_against_the_elements_eV": {"C": 0.0, "Ti": -0.87, "Al": -0.29}, "cells": [{"contact_face": "(101)", "contact_strains_percent": [4.0, -1.9], "area_angstrom2": 54.9, "formula": "C182Al33Ti13", "electron_barrier_eV": 4.31, "hole_barrier_eV": 0.98, "interface_energy_J_per_m2": 3.35, "rough_electron_barriers_at_the_semiconductors_upper_and_lower_faces_from_the_field_in_its_middle_eV": [4.47, 4.16], "k_mesh": [6, 4, 1], "largest_force_eV_per_angstrom": 0.323, "relaxation_settled": true, "thickest_mixed_layer_angstrom": 0.0, "contact_atoms": 46, "contact_atoms_over_3.6_angstrom_from_the_semiconductors": 26, "structure_from_the_learned_potential": {"lattice_angstrom": [[-5.035, 0.0, 0.0], [-1.259, -10.902, 0.0], [-0.919, -4.2, 32.203]], "species": ["Al", "Al", "Al", "Al", "Al", "Al", "Ti", "Al", "Ti", "Ti", "Al", "Ti", "Al", "C", "C", "C", "C", "C", "C", "C", "C", "C", "C", "C", "C", "C", "C", "C", "C", "C", "C", "C", "C", "C", "C", "C", "C", "C", "C", "C", "C", "C", "C", "C", "C", "C", "C", "C", "C", "C", "C", "C", "C", "C", "C", "C", "C", "C", "C", "C", "C", "C", "C", "C", "C", "C", "C", "C", "C", "C", "C", "C", "C", "C", "C", "C", "C", "C", "C", "C", "C", "C", "C", "C", "C", "C", "C", "C", "C", "C", "C", "C", "C", "C", "C", "C", "C", "C", "C", "C", "C", "C", "C", "C", "C", "C", "C", "C", "C", "C", "C", "C", "C", "C", "C", "C", "C", "C", "C", "C", "C", "C", "C", "C", "C", "C", "C", "C", "C", "C", "C", "C", "C", "C", "C", "C", "C", "C", "C", "C", "C", "C", "C", "C", "C", "C", "C", "C", "C", "C", "C", "C", "C", "C", "C", "C", "C", "C", "C", "C", "C", "C", "C", "C", "C", "C", "C", "C", "C", "C", "C", "C", "C", "C", "C", "C", "C", "C", "C", "C", "C", "C", "C", "C", "C", "C", "C", "C", "C", "C", "C", "C", "C", "C", "C", "Al", "Al", "Al", "Ti", "Ti", "Ti", "Al", "Al", "Al", "Al", "Al", "Al", "Al", "Al", "Al", "Ti", "Ti", "Ti", "Al", "Al", "Al", "Al", "Al", "Al", "Al", "Al", "Al", "Ti", "Ti", "Ti", "Al", "Al", "Al"], "cartesian_positions_angstrom": [[-2.672, -5.785, -12.677], [-1.302, -9.217, -12.616], [-4.05, -1.66, -12.597], [-2.297, -3.385, -11.788], [-5.138, -6.778, -11.946], [-3.795, -10.126, -11.787], [-2.54, -7.752, -10.552], [-2.476, -1.346, -10.407], [-0.076, -0.007, -10.37], [-3.796, -5.206, -10.217], [-1.253, -5.134, -10.158], [-4.997, -2.817, -10.217], [-5.038, -8.607, -10.083], [-3.763, -8.012, -8.503], [-1.264, -8.004, -8.488], [-3.777, -3.637, -8.503], [-5.06, -10.169, -8.476], [-2.492, -10.189, -8.479], [-2.504, -5.817, -8.48], [-5.022, -5.808, -8.461], [-2.518, -1.439, -8.457], [-5.036, -1.437, -8.478], [-1.241, -3.623, -8.465], [-2.507, -7.279, -8.02], [-3.758, -9.469, -8.015], [-5.031, -7.264, -8.002], [-2.517, -2.902, -8.008], [-3.769, -5.08, -7.981], [-3.779, -0.721, -7.98], [-1.255, -0.722, -7.964], [-5.029, -2.902, -7.982], [-1.267, -9.45, -7.946], [-1.238, -5.078, -7.934], [-2.518, -7.275, -6.427], [-3.776, -9.454, -6.42], [-5.031, -7.27, -6.427], [-2.524, -2.908, -6.421], [-3.769, -5.082, -6.418], [-3.779, -0.721, -6.41], [-5.031, -2.898, -6.414], [-1.254, -5.09, -6.394], [-1.258, -9.447, -6.395], [-1.255, -0.728, -6.399], [-3.773, -6.543, -5.923], [-1.257, -6.552, -5.914], [-3.777, -10.899, -5.907], [-5.029, -8.72, -5.912], [-3.777, -2.176, -5.908], [-5.029, -4.354, -5.905], [-1.262, -2.186, -5.911], [-2.512, -4.357, -5.902], [-2.519, -8.724, -5.911], [-1.257, -10.9, -5.896], [-3.77, -6.544, -4.374], [-3.776, -10.898, -4.362], [-1.26, -6.545, -4.368], [-3.778, -2.181, -4.362], [-5.031, -8.726, -4.368], [-5.034, -4.363, -4.362], [-1.262, -2.177, -4.366], [-1.261, -10.9, -4.359], [-2.519, -4.356, -4.359], [-2.519, -8.718, -4.369], [-5.036, -1.454, -3.854], [-2.522, -1.452, -3.856], [-5.036, -10.176, -3.85], [-1.256, -7.999, -3.857], [-2.519, -10.168, -3.854], [-3.775, -7.997, -3.856], [-5.031, -5.818, -3.858], [-2.517, -5.813, -3.854], [-3.781, -3.633, -3.852], [-1.255, -3.629, -3.855], [-5.036, -1.454, -2.313], [-2.518, -1.454, -2.313], [-5.036, -10.175, -2.313], [-1.259, -7.995, -2.313], [-2.518, -10.175, -2.313], [-3.777, -7.995, -2.313], [-5.036, -5.814, -2.313], [-2.518, -5.814, -2.313], [-3.777, -3.634, -2.313], [-1.259, -3.634, -2.313], [-3.777, -0.727, -1.799], [-1.259, -0.727, -1.799], [-3.777, -9.448, -1.799], [-5.036, -7.268, -1.799], [-1.259, -9.448, -1.799], [-2.518, -7.268, -1.799], [-3.777, -5.088, -1.799], [-1.259, -5.088, -1.799], [-2.518, -2.907, -1.799], [-5.036, -2.907, -1.799], [-3.777, -0.727, -0.257], [-1.259, -0.727, -0.257], [-3.777, -9.448, -0.257], [-5.036, -7.268, -0.257], [-1.259, -9.448, -0.257], [-2.518, -7.268, -0.257], [-3.777, -5.088, -0.257], [-1.259, -5.088, -0.257], [-2.518, -2.907, -0.257], [-5.036, -2.907, -0.257], [-3.777, -10.902, 0.257], [-1.259, -10.902, 0.257], [-2.518, -8.722, 0.257], [-3.777, -6.541, 0.257], [-5.036, -8.722, 0.257], [-1.259, -6.541, 0.257], [-2.518, -4.361, 0.257], [-5.036, -4.361, 0.257], [-1.259, -2.18, 0.257], [-3.777, -2.18, 0.257], [-3.777, -10.902, 1.799], [-1.259, -10.902, 1.799], [-2.518, -8.722, 1.799], [-3.777, -6.541, 1.799], [-5.036, -8.722, 1.799], [-1.259, -6.541, 1.799], [-2.518, -4.361, 1.799], [-5.036, -4.361, 1.799], [-1.259, -2.18, 1.799], [-3.777, -2.18, 1.799], [-2.518, -10.175, 2.313], [-5.036, -10.175, 2.313], [-1.259, -7.995, 2.313], [-2.518, -5.814, 2.313], [-3.777, -7.995, 2.313], [-5.036, -5.814, 2.313], [-1.259, -3.634, 2.313], [-3.777, -3.634, 2.313], [-5.036, -1.454, 2.313], [-2.518, -1.454, 2.313], [-2.519, -10.179, 3.853], [-5.036, -10.173, 3.853], [-1.254, -7.998, 3.852], [-2.513, -5.819, 3.857], [-3.771, -8.0, 3.855], [-5.033, -5.813, 3.853], [-1.257, -3.635, 3.852], [-3.778, -3.632, 3.856], [-5.036, -1.448, 3.86], [-2.519, -1.452, 3.857], [-2.516, -2.908, 4.366], [-2.509, -7.272, 4.37], [-3.774, -5.087, 4.365], [-3.777, -0.72, 4.376], [-5.04, -2.906, 4.369], [-5.03, -7.268, 4.361], [-3.776, -9.454, 4.37], [-1.263, -0.726, 4.379], [-1.254, -5.088, 4.369], [-1.262, -9.452, 4.368], [-2.52, -2.91, 5.905], [-3.772, -5.089, 5.908], [-2.507, -7.265, 5.91], [-1.256, -9.454, 5.911], [-5.026, -7.269, 5.904], [-3.776, -0.726, 5.922], [-5.038, -2.919, 5.916], [-3.775, -9.445, 5.912], [-1.266, -0.727, 5.927], [-1.251, -5.093, 5.917], [-2.512, -8.716, 6.41], [-5.033, -8.724, 6.42], [-3.767, -6.544, 6.411], [-1.267, -2.187, 6.412], [-3.782, -2.186, 6.409], [-2.513, -4.362, 6.416], [-0.004, -0.003, 6.43], [-1.239, -6.546, 6.424], [-3.782, -10.894, 6.434], [-5.03, -4.372, 6.446], [-3.785, -2.184, 7.948], [-3.75, -6.541, 7.959], [-2.515, -8.715, 7.962], [-5.04, -8.73, 7.974], [-2.497, -4.362, 7.964], [-1.273, -2.183, 7.995], [-1.276, -10.905, 8.015], [-1.237, -6.543, 8.02], [-3.782, -10.886, 8.034], [-5.035, -4.367, 8.04], [-2.485, -5.81, 8.457], [-5.067, -1.467, 8.467], [-1.265, -3.637, 8.476], [-1.243, -7.991, 8.476], [-2.537, -1.451, 8.48], [-2.531, -10.157, 8.483], [-3.772, -7.992, 8.494], [-3.764, -3.636, 8.516], [-5.052, -10.173, 8.53], [-4.993, -5.828, 8.518], [-3.907, -8.034, 9.999], [-3.587, -3.505, 10.023], [-1.711, -9.246, 10.143], [-4.002, -1.506, 10.162], [-3.31, -5.571, 10.203], [-1.596, -2.576, 10.314], [-5.603, -6.892, 10.561], [-4.24, -9.986, 10.837], [-4.367, -3.85, 11.784], [-3.087, -7.622, 11.82], [-0.495, -0.23, 11.895], [-1.806, -4.974, 12.462], [-3.008, -1.267, 12.652], [-5.645, -8.624, 12.708], [-3.181, -9.652, 13.552], [-4.456, -6.053, 13.41], [-0.653, -2.392, 13.478], [-5.727, -10.708, 14.403], [-1.986, -7.052, 14.331], [-3.222, -3.477, 14.249], [-2.01, -0.842, 15.251], [-4.54, -8.081, 15.245], [-0.762, -4.512, 15.141], [-2.046, -9.148, 16.14], [-3.335, -5.526, 16.044], [-4.549, -1.953, 16.03], [-4.63, -10.18, 16.995], [-0.875, -6.596, 16.98], [-2.066, -3.036, 16.9], [-0.856, -0.449, 17.788], [-3.463, -7.61, 17.798], [-4.649, -3.98, 17.775], [-3.406, -1.5, 18.553], [-5.996, -8.529, 18.97], [-2.312, -5.095, 18.675]]}, "structure_relaxed_in_r2scan": {"lattice_angstrom": [[-5.035, 0.0, 0.0], [-1.259, -10.902, 0.0], [-1.087, -4.211, 32.228]], "species": ["Al", "Al", "Al", "Al", "Al", "Al", "Ti", "Al", "Ti", "Ti", "Al", "Ti", "Al", "C", "C", "C", "C", "C", "C", "C", "C", "C", "C", "C", "C", "C", "C", "C", "C", "C", "C", "C", "C", "C", "C", "C", "C", "C", "C", "C", "C", "C", "C", "C", "C", "C", "C", "C", "C", "C", "C", "C", "C", "C", "C", "C", "C", "C", "C", "C", "C", "C", "C", "C", "C", "C", "C", "C", "C", "C", "C", "C", "C", "C", "C", "C", "C", "C", "C", "C", "C", "C", "C", "C", "C", "C", "C", "C", "C", "C", "C", "C", "C", "C", "C", "C", "C", "C", "C", "C", "C", "C", "C", "C", "C", "C", "C", "C", "C", "C", "C", "C", "C", "C", "C", "C", "C", "C", "C", "C", "C", "C", "C", "C", "C", "C", "C", "C", "C", "C", "C", "C", "C", "C", "C", "C", "C", "C", "C", "C", "C", "C", "C", "C", "C", "C", "C", "C", "C", "C", "C", "C", "C", "C", "C", "C", "C", "C", "C", "C", "C", "C", "C", "C", "C", "C", "C", "C", "C", "C", "C", "C", "C", "C", "C", "C", "C", "C", "C", "C", "C", "C", "C", "C", "C", "C", "C", "C", "C", "C", "C", "C", "C", "C", "C", "Al", "Al", "Al", "Ti", "Ti", "Ti", "Al", "Al", "Al", "Al", "Al", "Al", "Al", "Al", "Al", "Ti", "Ti", "Ti", "Al", "Al", "Al", "Al", "Al", "Al", "Al", "Al", "Al", "Ti", "Ti", "Ti", "Al", "Al", "Al"], "cartesian_positions_angstrom": [[-2.595, -5.814, -12.656], [-1.252, -9.172, -12.622], [-3.936, -1.64, -12.624], [-2.399, -3.429, -11.754], [-5.089, -6.804, -11.942], [-3.77, -10.051, -11.843], [-2.514, -7.749, -10.575], [-2.471, -1.259, -10.395], [-0.038, -0.033, -10.516], [-3.81, -5.176, -10.237], [-1.258, -5.225, -10.153], [-5.075, -2.839, -10.248], [-5.03, -8.641, -10.025], [-3.756, -8.006, -8.496], [-1.262, -8.008, -8.476], [-3.78, -3.634, -8.494], [-5.061, -10.174, -8.482], [-2.493, -10.182, -8.488], [-2.509, -5.821, -8.475], [-5.04, -5.814, -8.457], [-2.521, -1.448, -8.448], [-5.03, -1.427, -8.482], [-1.242, -3.632, -8.471], [-2.508, -7.275, -8.001], [-3.766, -9.466, -8.014], [-5.024, -7.263, -7.988], [-2.509, -2.909, -8.012], [-3.781, -5.087, -7.982], [-3.778, -0.724, -7.976], [-1.257, -0.726, -7.973], [-5.031, -2.904, -7.993], [-1.264, -9.456, -7.947], [-1.254, -5.072, -7.945], [-2.523, -7.268, -6.424], [-3.777, -9.458, -6.432], [-5.035, -7.273, -6.424], [-2.514, -2.909, -6.427], [-3.774, -5.093, -6.409], [-3.783, -0.711, -6.412], [-5.033, -2.897, -6.41], [-1.267, -5.088, -6.408], [-1.262, -9.448, -6.404], [-1.261, -0.721, -6.406], [-3.779, -6.547, -5.917], [-1.26, -6.545, -5.912], [-3.78, -10.899, -5.904], [-5.034, -8.726, -5.913], [-3.768, -2.174, -5.918], [-5.035, -4.36, -5.917], [-1.26, -2.178, -5.911], [-2.524, -4.354, -5.912], [-2.522, -8.723, -5.913], [-1.265, -10.897, -5.895], [-3.781, -6.538, -4.367], [-3.779, -10.897, -4.364], [-1.264, -6.544, -4.366], [-3.777, -2.176, -4.365], [-5.033, -8.723, -4.363], [-5.039, -4.36, -4.368], [-1.261, -2.182, -4.363], [-1.261, -10.902, -4.357], [-2.52, -4.358, -4.37], [-2.525, -8.719, -4.362], [-5.038, -1.454, -3.851], [-2.516, -1.448, -3.855], [-5.036, -10.175, -3.853], [-1.259, -7.996, -3.86], [-2.52, -10.174, -3.852], [-3.78, -7.991, -3.857], [-5.041, -5.812, -3.854], [-2.521, -5.808, -3.854], [-3.778, -3.635, -3.861], [-1.262, -3.635, -3.859], [-5.036, -1.454, -2.313], [-2.518, -1.454, -2.313], [-5.036, -10.175, -2.313], [-1.259, -7.995, -2.313], [-2.518, -10.175, -2.313], [-3.777, -7.995, -2.313], [-5.036, -5.814, -2.313], [-2.518, -5.814, -2.313], [-3.777, -3.634, -2.313], [-1.259, -3.634, -2.313], [-3.777, -0.727, -1.799], [-1.259, -0.727, -1.799], [-3.777, -9.448, -1.799], [-5.036, -7.268, -1.799], [-1.259, -9.448, -1.799], [-2.518, -7.268, -1.799], [-3.777, -5.088, -1.799], [-1.259, -5.088, -1.799], [-2.518, -2.907, -1.799], [-5.036, -2.907, -1.799], [-3.777, -0.727, -0.257], [-1.259, -0.727, -0.257], [-3.777, -9.448, -0.257], [-5.036, -7.268, -0.257], [-1.259, -9.448, -0.257], [-2.518, -7.268, -0.257], [-3.777, -5.088, -0.257], [-1.259, -5.088, -0.257], [-2.518, -2.907, -0.257], [-5.036, -2.907, -0.257], [-3.777, -10.902, 0.257], [-1.259, -10.902, 0.257], [-2.518, -8.722, 0.257], [-3.777, -6.541, 0.257], [-5.036, -8.722, 0.257], [-1.259, -6.541, 0.257], [-2.518, -4.361, 0.257], [-5.036, -4.361, 0.257], [-1.259, -2.18, 0.257], [-3.777, -2.18, 0.257], [-3.777, -10.902, 1.799], [-1.259, -10.902, 1.799], [-2.518, -8.722, 1.799], [-3.777, -6.541, 1.799], [-5.036, -8.722, 1.799], [-1.259, -6.541, 1.799], [-2.518, -4.361, 1.799], [-5.036, -4.361, 1.799], [-1.259, -2.18, 1.799], [-3.777, -2.18, 1.799], [-2.518, -10.175, 2.313], [-5.036, -10.175, 2.313], [-1.259, -7.995, 2.313], [-2.518, -5.814, 2.313], [-3.777, -7.995, 2.313], [-5.036, -5.814, 2.313], [-1.259, -3.634, 2.313], [-3.777, -3.634, 2.313], [-5.036, -1.454, 2.313], [-2.518, -1.454, 2.313], [-2.515, -10.181, 3.856], [-5.035, -10.18, 3.855], [-1.259, -7.998, 3.855], [-2.514, -5.818, 3.859], [-3.771, -7.997, 3.859], [-5.033, -5.816, 3.858], [-1.258, -3.64, 3.857], [-3.776, -3.641, 3.853], [-5.038, -1.454, 3.863], [-2.517, -1.452, 3.859], [-2.52, -2.911, 4.366], [-2.512, -7.27, 4.375], [-3.775, -5.09, 4.374], [-3.779, -0.727, 4.37], [-5.036, -2.913, 4.367], [-5.033, -7.273, 4.367], [-3.774, -9.453, 4.371], [-1.26, -0.727, 4.376], [-1.254, -5.091, 4.373], [-1.258, -9.451, 4.371], [-2.524, -2.911, 5.906], [-3.775, -5.091, 5.916], [-2.508, -7.266, 5.917], [-1.261, -9.447, 5.917], [-5.031, -7.271, 5.912], [-3.782, -0.724, 5.915], [-5.042, -2.914, 5.915], [-3.778, -9.446, 5.917], [-1.263, -0.725, 5.925], [-1.253, -5.088, 5.921], [-2.519, -8.718, 6.429], [-5.035, -8.724, 6.426], [-3.773, -6.544, 6.416], [-1.273, -2.184, 6.414], [-3.786, -2.181, 6.403], [-2.518, -4.362, 6.42], [-0.005, 0.003, 6.436], [-1.241, -6.537, 6.434], [-3.782, -10.9, 6.439], [-5.03, -4.367, 6.444], [-3.794, -2.184, 7.93], [-3.76, -6.545, 7.952], [-2.518, -8.712, 7.969], [-5.042, -8.728, 7.975], [-2.497, -4.36, 7.964], [-1.28, -2.195, 7.982], [-1.276, -10.898, 8.014], [-1.231, -6.537, 8.012], [-3.786, -10.894, 8.032], [-5.032, -4.372, 8.033], [-2.493, -5.816, 8.45], [-5.074, -1.462, 8.462], [-1.26, -3.653, 8.486], [-1.242, -7.98, 8.491], [-2.543, -1.456, 8.468], [-2.534, -10.159, 8.496], [-3.773, -7.99, 8.49], [-3.766, -3.623, 8.486], [-5.047, -10.172, 8.54], [-4.992, -5.829, 8.523], [-3.925, -8.051, 10.011], [-3.595, -3.476, 10.019], [-1.694, -9.214, 10.104], [-4.013, -1.468, 10.157], [-3.316, -5.513, 10.198], [-1.607, -2.595, 10.291], [-5.589, -6.828, 10.594], [-4.247, -9.924, 10.878], [-4.344, -3.779, 11.818], [-3.058, -7.58, 11.832], [-0.49, -0.175, 11.946], [-1.806, -4.961, 12.516], [-3.013, -1.206, 12.667], [-5.665, -8.582, 12.723], [-3.2, -9.617, 13.622], [-4.446, -6.012, 13.43], [-0.661, -2.341, 13.518], [-5.743, -10.655, 14.463], [-2.019, -7.049, 14.406], [-3.24, -3.427, 14.295], [-2.054, -0.825, 15.298], [-4.577, -8.038, 15.299], [-0.785, -4.488, 15.186], [-2.066, -9.122, 16.191], [-3.361, -5.496, 16.102], [-4.601, -1.919, 16.06], [-4.672, -10.131, 17.035], [-0.909, -6.574, 17.061], [-2.12, -3.021, 16.948], [-0.922, -0.42, 17.816], [-3.472, -7.6, 17.859], [-4.706, -3.939, 17.804], [-3.492, -1.462, 18.55], [-6.057, -8.515, 19.168], [-2.364, -5.082, 18.817]]}}, {"contact_face": "(101)", "contact_strains_percent": [4.0, -1.9], "area_angstrom2": 54.9, "formula": "C181Al33Ti12", "electron_barrier_eV": 4.17, "hole_barrier_eV": 1.12, "interface_energy_J_per_m2": 3.4, "rough_electron_barriers_at_the_semiconductors_upper_and_lower_faces_from_the_field_in_its_middle_eV": [4.36, 3.99], "k_mesh": [6, 4, 1], "largest_force_eV_per_angstrom": 0.236, "relaxation_settled": true, "thickest_mixed_layer_angstrom": 0.0, "contact_atoms": 45, "contact_atoms_over_3.6_angstrom_from_the_semiconductors": 29, "structure_from_the_learned_potential": {"lattice_angstrom": [[-5.035, 0.0, 0.0], [-1.259, -10.902, 0.0], [-1.926, 3.65, 31.993]], "species": ["Al", "Al", "Al", "Al", "Al", "Al", "Ti", "Ti", "Ti", "Al", "Al", "Al", "C", "C", "C", "C", "C", "C", "C", "C", "C", "C", "C", "C", "C", "C", "C", "C", "C", "C", "C", "C", "C", "C", "C", "C", "C", "C", "C", "C", "C", "C", "C", "C", "C", "C", "C", "C", "C", "C", "C", "C", "C", "C", "C", "C", "C", "C", "C", "C", "C", "C", "C", "C", "C", "C", "C", "C", "C", "C", "C", "C", "C", "C", "C", "C", "C", "C", "C", "C", "C", "C", "C", "C", "C", "C", "C", "C", "C", "C", "C", "C", "C", "C", "C", "C", "C", "C", "C", "C", "C", "C", "C", "C", "C", "C", "C", "C", "C", "C", "C", "C", "C", "C", "C", "C", "C", "C", "C", "C", "C", "C", "C", "C", "C", "C", "C", "C", "C", "C", "C", "C", "C", "C", "C", "C", "C", "C", "C", "C", "C", "C", "C", "C", "C", "C", "C", "C", "C", "C", "C", "C", "C", "C", "C", "C", "C", "C", "C", "C", "C", "C", "C", "C", "C", "C", "C", "C", "C", "C", "C", "C", "C", "C", "C", "C", "C", "C", "C", "C", "C", "C", "C", "C", "C", "C", "C", "C", "C", "C", "C", "C", "C", "Al", "Al", "Ti", "Al", "Ti", "Ti", "Al", "Al", "Al", "Al", "Al", "Al", "Al", "Al", "Al", "Ti", "Ti", "Ti", "Al", "Al", "Al", "Al", "Al", "Al", "Al", "Al", "Al", "Ti", "Ti", "Ti", "Al", "Al", "Al"], "cartesian_positions_angstrom": [[-4.964, -8.502, -12.516], [-2.49, -1.136, -12.513], [-1.059, -4.824, -12.422], [-5.034, -0.13, -11.846], [-2.343, -7.441, -11.64], [-3.693, -3.857, -11.292], [-3.734, -9.915, -10.553], [-1.25, -2.485, -10.531], [-4.752, -6.973, -10.299], [-3.757, -1.53, -10.148], [-1.221, -9.248, -10.064], [-1.586, -5.11, -10.004], [-2.51, -10.156, -8.523], [-3.774, -7.993, -8.52], [-5.042, -1.489, -8.499], [-5.005, -10.182, -8.498], [-2.497, -1.487, -8.494], [-1.23, -7.97, -8.467], [-5.062, -5.803, -8.464], [-1.273, -3.637, -8.474], [-2.552, -5.813, -8.442], [-3.782, -3.633, -8.423], [-1.248, -0.728, -8.052], [-2.515, -7.263, -8.025], [-3.762, -9.438, -8.019], [-3.793, -5.078, -7.995], [-3.769, -0.739, -7.997], [-5.029, -7.268, -7.979], [-2.52, -2.921, -7.971], [-5.043, -2.925, -7.985], [-1.238, -9.445, -7.952], [-1.276, -5.089, -7.915], [-1.258, -0.722, -6.439], [-3.768, -9.441, -6.429], [-2.518, -7.27, -6.427], [-1.251, -9.445, -6.408], [-3.775, -0.733, -6.422], [-5.029, -7.264, -6.403], [-2.517, -2.911, -6.398], [-3.786, -5.087, -6.399], [-5.043, -2.912, -6.403], [-1.262, -5.084, -6.386], [-3.774, -10.897, -5.927], [-6.294, -10.903, -5.915], [-3.774, -6.543, -5.907], [-5.025, -8.722, -5.909], [-3.778, -2.187, -5.907], [-1.261, -2.174, -5.915], [-2.515, -8.718, -5.908], [-1.262, -6.544, -5.902], [-2.526, -4.361, -5.893], [-5.036, -4.36, -5.89], [-5.033, -0.002, -4.366], [-3.775, -10.903, -4.373], [-3.772, -6.544, -4.363], [-3.778, -2.176, -4.364], [-2.522, -4.358, -4.356], [-5.034, -8.724, -4.367], [-1.259, -2.172, -4.368], [-1.259, -6.543, -4.364], [-2.515, -8.722, -4.363], [-5.034, -4.355, -4.354], [-5.034, -1.454, -3.853], [-2.519, -1.453, -3.856], [-5.033, -10.174, -3.854], [-1.256, -7.993, -3.854], [-2.517, -10.175, -3.858], [-3.776, -7.998, -3.855], [-5.034, -5.814, -3.855], [-2.516, -5.814, -3.851], [-3.776, -3.629, -3.849], [-1.26, -3.629, -3.854], [-5.036, -1.454, -2.313], [-2.518, -1.454, -2.313], [-5.036, -10.175, -2.313], [-1.259, -7.995, -2.313], [-2.518, -10.175, -2.313], [-3.777, -7.995, -2.313], [-5.036, -5.814, -2.313], [-2.518, -5.814, -2.313], [-3.777, -3.634, -2.313], [-1.259, -3.634, -2.313], [-3.777, -0.727, -1.799], [-1.259, -0.727, -1.799], [-3.777, -9.448, -1.799], [-5.036, -7.268, -1.799], [-1.259, -9.448, -1.799], [-2.518, -7.268, -1.799], [-3.777, -5.088, -1.799], [-1.259, -5.088, -1.799], [-2.518, -2.907, -1.799], [-5.036, -2.907, -1.799], [-3.777, -0.727, -0.257], [-1.259, -0.727, -0.257], [-3.777, -9.448, -0.257], [-5.036, -7.268, -0.257], [-1.259, -9.448, -0.257], [-2.518, -7.268, -0.257], [-3.777, -5.088, -0.257], [-1.259, -5.088, -0.257], [-2.518, -2.907, -0.257], [-5.036, -2.907, -0.257], [-3.777, -10.902, 0.257], [-1.259, -10.902, 0.257], [-2.518, -8.722, 0.257], [-3.777, -6.541, 0.257], [-5.036, -8.722, 0.257], [-1.259, -6.541, 0.257], [-2.518, -4.361, 0.257], [-5.036, -4.361, 0.257], [-1.259, -2.18, 0.257], [-3.777, -2.18, 0.257], [-3.777, -10.902, 1.799], [-1.259, -10.902, 1.799], [-2.518, -8.722, 1.799], [-3.777, -6.541, 1.799], [-5.036, -8.722, 1.799], [-1.259, -6.541, 1.799], [-2.518, -4.361, 1.799], [-5.036, -4.361, 1.799], [-1.259, -2.18, 1.799], [-3.777, -2.18, 1.799], [-2.518, -10.175, 2.313], [-5.036, -10.175, 2.313], [-1.259, -7.995, 2.313], [-2.518, -5.814, 2.313], [-3.777, -7.995, 2.313], [-5.036, -5.814, 2.313], [-1.259, -3.634, 2.313], [-3.777, -3.634, 2.313], [-5.036, -1.454, 2.313], [-2.518, -1.454, 2.313], [-2.514, -10.173, 3.854], [-5.036, -10.177, 3.855], [-1.26, -7.995, 3.857], [-2.514, -5.813, 3.853], [-3.78, -7.994, 3.853], [-5.035, -5.813, 3.859], [-1.255, -3.636, 3.852], [-3.774, -3.638, 3.849], [-5.036, -1.456, 3.851], [-2.517, -1.456, 3.853], [-3.772, -5.091, 4.366], [-1.256, -9.446, 4.368], [-5.029, -2.91, 4.363], [-2.516, -2.912, 4.361], [-3.778, -0.728, 4.37], [-1.26, -5.092, 4.372], [-3.776, -9.446, 4.366], [-1.257, -0.722, 4.368], [-5.037, -7.268, 4.375], [-2.52, -7.266, 4.371], [-5.035, -2.906, 5.899], [-3.78, -5.088, 5.908], [-2.516, -2.911, 5.896], [-1.264, -5.091, 5.911], [-3.773, -0.727, 5.912], [-1.257, -9.448, 5.912], [-1.252, -0.727, 5.912], [-3.783, -9.45, 5.911], [-2.518, -7.263, 5.92], [-5.039, -7.267, 5.928], [-5.044, -4.36, 6.406], [-2.516, -0.002, 6.412], [-2.521, -8.724, 6.411], [-3.767, -2.186, 6.41], [-1.261, -2.184, 6.403], [-5.036, -8.725, 6.431], [-2.52, -4.356, 6.415], [-3.779, -6.537, 6.433], [-1.261, -6.543, 6.44], [-5.027, 0.007, 6.428], [-5.056, -4.366, 7.94], [-2.522, -8.734, 7.962], [-1.253, -2.176, 7.956], [-3.78, -10.901, 7.978], [-3.769, -2.174, 7.97], [-2.519, -4.355, 7.978], [-3.782, -6.537, 8.01], [-5.029, -8.729, 8.027], [-6.288, -10.902, 8.022], [-1.27, -6.546, 8.04], [-5.017, -1.451, 8.435], [-2.504, -1.462, 8.458], [-1.258, -3.63, 8.47], [-5.062, -5.793, 8.489], [-2.536, -10.204, 8.477], [-2.506, -5.784, 8.502], [-3.803, -3.637, 8.501], [-3.778, -7.994, 8.511], [-5.024, -10.176, 8.522], [-1.249, -8.019, 8.519], [-4.015, -3.766, 10.012], [-2.442, -8.893, 10.098], [-3.718, -5.777, 10.154], [-2.613, -0.248, 10.223], [-0.342, -2.164, 10.202], [-1.068, -4.7, 10.471], [-4.955, -8.254, 10.603], [-6.225, -10.692, 11.707], [-3.503, -3.33, 11.795], [-2.321, -7.074, 11.899], [-3.591, -9.634, 12.58], [-4.825, -6.071, 12.598], [-1.135, -2.27, 12.61], [-6.008, -8.623, 13.499], [-3.512, -1.211, 13.449], [-2.209, -4.907, 13.448], [-3.433, -7.552, 14.365], [-0.917, -0.22, 14.36], [-4.692, -3.837, 14.238], [-0.863, -6.486, 15.18], [-4.634, -10.111, 15.243], [-2.137, -2.802, 15.171], [-2.063, -9.073, 16.115], [-4.59, -1.76, 16.069], [-3.349, -5.364, 16.01], [-4.54, -7.989, 16.952], [-2.023, -0.726, 16.949], [-0.789, -4.297, 16.881], [-2.0, -6.906, 17.734], [-5.746, -10.606, 17.893], [-3.235, -3.278, 17.804], [-4.483, -5.825, 18.569], [-3.191, -9.603, 18.737], [-0.64, -2.267, 18.734]]}, "structure_relaxed_in_r2scan": {"lattice_angstrom": [[-5.035, 0.0, 0.0], [-1.259, -10.902, 0.0], [-1.841, 3.536, 32.073]], "species": ["Al", "Al", "Al", "Al", "Al", "Al", "Ti", "Ti", "Ti", "Al", "Al", "Al", "C", "C", "C", "C", "C", "C", "C", "C", "C", "C", "C", "C", "C", "C", "C", "C", "C", "C", "C", "C", "C", "C", "C", "C", "C", "C", "C", "C", "C", "C", "C", "C", "C", "C", "C", "C", "C", "C", "C", "C", "C", "C", "C", "C", "C", "C", "C", "C", "C", "C", "C", "C", "C", "C", "C", "C", "C", "C", "C", "C", "C", "C", "C", "C", "C", "C", "C", "C", "C", "C", "C", "C", "C", "C", "C", "C", "C", "C", "C", "C", "C", "C", "C", "C", "C", "C", "C", "C", "C", "C", "C", "C", "C", "C", "C", "C", "C", "C", "C", "C", "C", "C", "C", "C", "C", "C", "C", "C", "C", "C", "C", "C", "C", "C", "C", "C", "C", "C", "C", "C", "C", "C", "C", "C", "C", "C", "C", "C", "C", "C", "C", "C", "C", "C", "C", "C", "C", "C", "C", "C", "C", "C", "C", "C", "C", "C", "C", "C", "C", "C", "C", "C", "C", "C", "C", "C", "C", "C", "C", "C", "C", "C", "C", "C", "C", "C", "C", "C", "C", "C", "C", "C", "C", "C", "C", "C", "C", "C", "C", "C", "C", "Al", "Al", "Ti", "Al", "Ti", "Ti", "Al", "Al", "Al", "Al", "Al", "Al", "Al", "Al", "Al", "Ti", "Ti", "Ti", "Al", "Al", "Al", "Al", "Al", "Al", "Al", "Al", "Al", "Ti", "Ti", "Ti", "Al", "Al", "Al"], "cartesian_positions_angstrom": [[-5.032, -8.453, -12.548], [-2.546, -1.066, -12.518], [-1.095, -4.75, -12.466], [-5.077, -0.066, -11.936], [-2.362, -7.368, -11.658], [-3.716, -3.739, -11.384], [-3.741, -9.802, -10.606], [-1.252, -2.438, -10.573], [-4.803, -7.011, -10.289], [-3.766, -1.398, -10.15], [-1.238, -9.269, -10.075], [-1.68, -5.085, -10.033], [-2.523, -10.159, -8.525], [-3.777, -7.996, -8.512], [-5.047, -1.479, -8.512], [-5.007, -10.179, -8.499], [-2.507, -1.484, -8.501], [-1.234, -7.972, -8.466], [-5.073, -5.794, -8.472], [-1.271, -3.638, -8.483], [-2.541, -5.807, -8.442], [-3.785, -3.638, -8.384], [-1.258, -0.728, -8.051], [-2.517, -7.262, -8.034], [-3.77, -9.436, -7.998], [-3.798, -5.083, -8.014], [-3.774, -0.73, -7.992], [-5.034, -7.261, -7.987], [-2.525, -2.92, -7.986], [-5.042, -2.919, -8.001], [-1.247, -9.448, -7.961], [-1.274, -5.088, -7.917], [-1.262, -0.721, -6.457], [-3.774, -9.444, -6.431], [-2.517, -7.279, -6.438], [-1.255, -9.453, -6.422], [-3.775, -0.729, -6.433], [-5.028, -7.262, -6.413], [-2.52, -2.908, -6.409], [-3.79, -5.082, -6.408], [-5.038, -2.906, -6.412], [-1.259, -5.081, -6.394], [-3.774, -10.899, -5.925], [-6.297, -10.909, -5.927], [-3.771, -6.541, -5.923], [-5.032, -8.72, -5.92], [-3.778, -2.18, -5.916], [-1.26, -2.171, -5.923], [-2.516, -8.725, -5.917], [-1.263, -6.542, -5.914], [-2.526, -4.359, -5.909], [-5.038, -4.354, -5.9], [-5.035, -0.001, -4.379], [-3.777, -10.899, -4.373], [-3.774, -6.54, -4.37], [-3.776, -2.178, -4.369], [-2.522, -4.359, -4.368], [-5.034, -8.72, -4.373], [-1.259, -2.179, -4.369], [-1.26, -6.544, -4.366], [-2.518, -8.722, -4.37], [-5.034, -4.357, -4.36], [-5.035, -1.451, -3.856], [-2.517, -1.45, -3.858], [-5.037, -10.173, -3.859], [-1.258, -7.996, -3.856], [-2.515, -10.176, -3.858], [-3.777, -7.994, -3.856], [-5.035, -5.814, -3.855], [-2.518, -5.811, -3.854], [-3.776, -3.631, -3.85], [-1.261, -3.634, -3.853], [-5.036, -1.454, -2.313], [-2.518, -1.454, -2.313], [-5.036, -10.175, -2.313], [-1.259, -7.995, -2.313], [-2.518, -10.175, -2.313], [-3.777, -7.995, -2.313], [-5.036, -5.814, -2.313], [-2.518, -5.814, -2.313], [-3.777, -3.634, -2.313], [-1.259, -3.634, -2.313], [-3.777, -0.727, -1.799], [-1.259, -0.727, -1.799], [-3.777, -9.448, -1.799], [-5.036, -7.268, -1.799], [-1.259, -9.448, -1.799], [-2.518, -7.268, -1.799], [-3.777, -5.088, -1.799], [-1.259, -5.088, -1.799], [-2.518, -2.907, -1.799], [-5.036, -2.907, -1.799], [-3.777, -0.727, -0.257], [-1.259, -0.727, -0.257], [-3.777, -9.448, -0.257], [-5.036, -7.268, -0.257], [-1.259, -9.448, -0.257], [-2.518, -7.268, -0.257], [-3.777, -5.088, -0.257], [-1.259, -5.088, -0.257], [-2.518, -2.907, -0.257], [-5.036, -2.907, -0.257], [-3.777, -10.902, 0.257], [-1.259, -10.902, 0.257], [-2.518, -8.722, 0.257], [-3.777, -6.541, 0.257], [-5.036, -8.722, 0.257], [-1.259, -6.541, 0.257], [-2.518, -4.361, 0.257], [-5.036, -4.361, 0.257], [-1.259, -2.18, 0.257], [-3.777, -2.18, 0.257], [-3.777, -10.902, 1.799], [-1.259, -10.902, 1.799], [-2.518, -8.722, 1.799], [-3.777, -6.541, 1.799], [-5.036, -8.722, 1.799], [-1.259, -6.541, 1.799], [-2.518, -4.361, 1.799], [-5.036, -4.361, 1.799], [-1.259, -2.18, 1.799], [-3.777, -2.18, 1.799], [-2.518, -10.175, 2.313], [-5.036, -10.175, 2.313], [-1.259, -7.995, 2.313], [-2.518, -5.814, 2.313], [-3.777, -7.995, 2.313], [-5.036, -5.814, 2.313], [-1.259, -3.634, 2.313], [-3.777, -3.634, 2.313], [-5.036, -1.454, 2.313], [-2.518, -1.454, 2.313], [-2.516, -10.176, 3.858], [-5.034, -10.171, 3.857], [-1.261, -7.996, 3.858], [-2.52, -5.82, 3.853], [-3.775, -7.992, 3.858], [-5.037, -5.817, 3.854], [-1.259, -3.637, 3.851], [-3.778, -3.632, 3.85], [-5.034, -1.455, 3.854], [-2.518, -1.452, 3.856], [-3.777, -5.089, 4.36], [-1.258, -9.448, 4.375], [-5.037, -2.907, 4.363], [-2.517, -2.909, 4.36], [-3.778, -0.724, 4.369], [-1.263, -5.094, 4.365], [-3.774, -9.445, 4.368], [-1.256, -0.727, 4.369], [-5.037, -7.269, 4.37], [-2.517, -7.269, 4.377], [-5.032, -2.907, 5.9], [-3.777, -5.081, 5.9], [-2.52, -2.91, 5.896], [-1.264, -5.092, 5.908], [-3.779, -0.727, 5.92], [-1.259, -9.447, 5.922], [-1.257, -0.732, 5.921], [-3.776, -9.45, 5.916], [-2.518, -7.26, 5.925], [-5.034, -7.27, 5.921], [-5.04, -4.361, 6.4], [-2.52, -0.004, 6.412], [-2.52, -8.715, 6.42], [-3.77, -2.187, 6.416], [-1.262, -2.193, 6.409], [-5.032, -8.724, 6.427], [-2.521, -4.356, 6.419], [-3.779, -6.53, 6.426], [-1.256, -6.545, 6.439], [-5.035, 0.006, 6.435], [-5.044, -4.356, 7.93], [-2.522, -8.716, 7.962], [-1.257, -2.18, 7.961], [-3.776, -10.903, 7.984], [-3.763, -2.171, 7.971], [-2.512, -4.353, 7.975], [-3.776, -6.538, 7.991], [-5.028, -8.728, 7.999], [-6.287, -10.899, 8.03], [-1.253, -6.547, 8.029], [-5.025, -1.453, 8.43], [-2.501, -1.469, 8.469], [-1.254, -3.634, 8.47], [-5.052, -5.788, 8.478], [-2.53, -10.187, 8.47], [-2.492, -5.791, 8.495], [-3.791, -3.636, 8.48], [-3.789, -7.984, 8.504], [-5.021, -10.169, 8.506], [-1.238, -8.008, 8.518], [-3.998, -3.77, 10.004], [-2.419, -8.857, 10.084], [-3.681, -5.794, 10.147], [-2.562, -0.231, 10.228], [-0.23, -2.137, 10.215], [-1.044, -4.735, 10.428], [-4.93, -8.294, 10.629], [-6.22, -10.712, 11.721], [-3.526, -3.414, 11.822], [-2.321, -7.12, 11.952], [-3.58, -9.649, 12.578], [-4.829, -6.127, 12.602], [-1.118, -2.284, 12.61], [-6.0, -8.668, 13.552], [-3.534, -1.256, 13.459], [-2.207, -4.966, 13.476], [-3.424, -7.594, 14.401], [-0.918, -0.251, 14.396], [-4.686, -3.894, 14.257], [-0.839, -6.523, 15.214], [-4.613, -10.149, 15.277], [-2.123, -2.844, 15.19], [-2.055, -9.115, 16.143], [-4.579, -1.811, 16.097], [-3.328, -5.409, 16.037], [-4.515, -8.027, 16.986], [-1.995, -0.775, 16.988], [-0.762, -4.332, 16.909], [-1.956, -6.947, 17.753], [-5.718, -10.638, 17.916], [-3.198, -3.326, 17.825], [-4.436, -5.846, 18.59], [-3.15, -9.641, 18.765], [-0.576, -2.316, 18.788]]}}, {"contact_face": "(110)", "contact_strains_percent": [1.9, -6.9], "area_angstrom2": 22.0, "formula": "C72Al14Ti6", "electron_barrier_eV": 4.23, "hole_barrier_eV": 1.06, "interface_energy_J_per_m2": 2.82, "k_mesh": [6, 6, 1], "largest_force_eV_per_angstrom": 0.347, "relaxation_settled": true, "thickest_mixed_layer_angstrom": 0.0, "contact_atoms": 20, "contact_atoms_over_3.6_angstrom_from_the_semiconductors": 14, "structure_from_the_learned_potential": {"lattice_angstrom": [[5.035, 0.0, 0.0], [-2.518, 4.361, 0.0], [0.146, 0.09, 32.529]], "species": ["Al", "Al", "Ti", "Al", "Ti", "C", "C", "C", "C", "C", "C", "C", "C", "C", "C", "C", "C", "C", "C", "C", "C", "C", "C", "C", "C", "C", "C", "C", "C", "C", "C", "C", "C", "C", "C", "C", "C", "C", "C", "C", "C", "C", "C", "C", "C", "C", "C", "C", "C", "C", "C", "C", "C", "C", "C", "C", "C", "C", "C", "C", "C", "C", "C", "C", "C", "C", "C", "C", "C", "C", "C", "C", "C", "C", "C", "C", "C", "Al", "Al", "Ti", "Al", "Al", "Ti", "Al", "Al", "Al", "Ti", "Al", "Al", "Al", "Ti", "Al"], "cartesian_positions_angstrom": [[0.0, 4.335, -12.352], [1.246, 2.18, -12.355], [3.75, 2.158, -10.645], [1.074, 0.613, -10.447], [1.263, 3.629, -10.168], [3.783, 0.743, -8.505], [2.535, 2.9, -8.504], [-0.015, 2.895, -8.499], [1.266, 0.728, -8.466], [1.261, 3.632, -7.995], [2.523, 1.454, -7.991], [0.006, 1.452, -7.983], [-1.255, 3.634, -7.984], [1.266, 3.637, -6.427], [2.526, 1.457, -6.421], [0.003, 1.456, -6.416], [-1.252, 3.632, -6.42], [2.522, 0.002, -5.914], [1.265, 2.183, -5.916], [2.527, 4.362, -5.91], [3.782, 2.183, -5.906], [5.036, 0.0, -4.368], [2.524, -0.0, -4.369], [3.781, 2.178, -4.366], [1.263, 2.182, -4.37], [1.261, 0.727, -3.861], [0.003, 2.906, -3.857], [3.78, 0.726, -3.856], [2.522, 2.907, -3.858], [1.259, 0.727, -2.313], [0.0, 2.907, -2.313], [3.777, 0.727, -2.313], [2.518, 2.907, -2.313], [2.518, 1.454, -1.799], [1.259, 3.634, -1.799], [0.0, 1.454, -1.799], [-1.259, 3.634, -1.799], [2.518, 1.454, -0.257], [1.259, 3.634, -0.257], [0.0, 1.454, -0.257], [-1.259, 3.634, -0.257], [-1.259, 2.18, 0.257], [-2.518, 4.361, 0.257], [1.259, 2.18, 0.257], [0.0, 4.361, 0.257], [-1.259, 2.18, 1.799], [-2.518, 4.361, 1.799], [1.259, 2.18, 1.799], [0.0, 4.361, 1.799], [0.0, 2.907, 2.313], [1.259, 0.727, 2.313], [2.518, 2.907, 2.313], [3.777, 0.727, 2.313], [0.001, 2.91, 3.856], [1.26, 0.73, 3.859], [2.52, 2.91, 3.857], [3.779, 0.732, 3.858], [1.259, 3.638, 4.365], [-1.256, 3.633, 4.373], [2.521, 1.457, 4.374], [0.002, 1.458, 4.373], [1.261, 3.637, 5.907], [-1.258, 3.632, 5.916], [0.001, 1.459, 5.918], [2.517, 1.459, 5.92], [0.001, 0.003, 6.411], [1.259, 2.188, 6.417], [3.775, 2.182, 6.436], [0.003, 4.361, 6.419], [0.006, 0.008, 7.965], [1.259, 2.178, 7.981], [-0.009, 4.368, 7.984], [3.774, 2.185, 8.061], [1.256, 0.732, 8.46], [2.514, 2.915, 8.494], [3.778, 0.726, 8.496], [0.003, 2.911, 8.503], [1.263, 3.642, 10.092], [1.076, 0.622, 10.439], [-1.223, 2.205, 10.54], [1.388, 2.264, 12.289], [2.654, 0.073, 12.292], [0.116, 0.067, 13.452], [-1.137, 2.25, 13.477], [1.37, 2.245, 14.897], [2.629, 0.066, 14.901], [-1.146, 2.243, 16.202], [0.113, 0.063, 16.236], [2.632, 0.062, 17.564], [1.374, 2.242, 17.562], [0.113, 0.061, 19.002], [-1.132, 2.249, 18.957]]}, "structure_relaxed_in_r2scan": {"lattice_angstrom": [[5.035, 0.0, 0.0], [-2.518, 4.361, 0.0], [0.112, 0.069, 32.53]], "species": ["Al", "Al", "Ti", "Al", "Ti", "C", "C", "C", "C", "C", "C", "C", "C", "C", "C", "C", "C", "C", "C", "C", "C", "C", "C", "C", "C", "C", "C", "C", "C", "C", "C", "C", "C", "C", "C", "C", "C", "C", "C", "C", "C", "C", "C", "C", "C", "C", "C", "C", "C", "C", "C", "C", "C", "C", "C", "C", "C", "C", "C", "C", "C", "C", "C", "C", "C", "C", "C", "C", "C", "C", "C", "C", "C", "C", "C", "C", "C", "Al", "Al", "Ti", "Al", "Al", "Ti", "Al", "Al", "Al", "Ti", "Al", "Al", "Al", "Ti", "Al"], "cartesian_positions_angstrom": [[0.019, 4.344, -12.379], [1.264, 2.19, -12.376], [3.759, 2.153, -10.626], [1.118, 0.628, -10.41], [1.251, 3.626, -10.167], [3.79, 0.751, -8.496], [2.553, 2.893, -8.496], [-0.01, 2.891, -8.49], [1.272, 0.723, -8.431], [1.273, 3.633, -8.008], [2.528, 1.45, -7.987], [0.013, 1.45, -7.979], [-1.246, 3.631, -7.978], [1.265, 3.632, -6.418], [2.522, 1.45, -6.42], [0.003, 1.452, -6.418], [-1.253, 3.627, -6.418], [2.521, -0.003, -5.916], [1.264, 2.176, -5.916], [2.527, 4.36, -5.918], [3.779, 2.175, -5.905], [5.036, -0.011, -4.369], [2.522, -0.009, -4.366], [3.779, 2.17, -4.361], [1.262, 2.172, -4.367], [1.26, 0.717, -3.86], [0.005, 2.899, -3.854], [3.781, 0.714, -3.853], [2.519, 2.9, -3.854], [1.259, 0.727, -2.313], [0.0, 2.907, -2.313], [3.777, 0.727, -2.313], [2.518, 2.907, -2.313], [2.518, 1.454, -1.799], [1.259, 3.634, -1.799], [0.0, 1.454, -1.799], [-1.259, 3.634, -1.799], [2.518, 1.454, -0.257], [1.259, 3.634, -0.257], [0.0, 1.454, -0.257], [-1.259, 3.634, -0.257], [-1.259, 2.18, 0.257], [-2.518, 4.361, 0.257], [1.259, 2.18, 0.257], [0.0, 4.361, 0.257], [-1.259, 2.18, 1.799], [-2.518, 4.361, 1.799], [1.259, 2.18, 1.799], [0.0, 4.361, 1.799], [0.0, 2.907, 2.313], [1.259, 0.727, 2.313], [2.518, 2.907, 2.313], [3.777, 0.727, 2.313], [0.005, 2.91, 3.851], [1.266, 0.73, 3.863], [2.526, 2.907, 3.852], [3.781, 0.731, 3.852], [1.266, 3.636, 4.367], [-1.253, 3.635, 4.362], [2.525, 1.458, 4.372], [0.005, 1.457, 4.368], [1.262, 3.64, 5.906], [-1.249, 3.634, 5.91], [-0.005, 1.462, 5.917], [2.524, 1.457, 5.921], [0.004, 0.0, 6.41], [1.261, 2.191, 6.415], [3.777, 2.188, 6.428], [0.01, 4.361, 6.424], [-0.0, 0.01, 7.965], [1.253, 2.183, 7.977], [-0.009, 4.369, 7.986], [3.771, 2.184, 8.022], [1.253, 0.736, 8.433], [2.513, 2.919, 8.484], [3.778, 0.73, 8.492], [-0.007, 2.91, 8.491], [1.232, 3.621, 10.066], [1.092, 0.638, 10.421], [-1.239, 2.191, 10.585], [1.38, 2.265, 12.286], [2.644, 0.068, 12.289], [0.103, 0.065, 13.42], [-1.14, 2.256, 13.466], [1.358, 2.244, 14.89], [2.618, 0.063, 14.888], [-1.161, 2.243, 16.195], [0.103, 0.066, 16.218], [2.624, 0.062, 17.546], [1.362, 2.244, 17.548], [0.108, 0.06, 19.01], [-1.138, 2.248, 18.94]]}}], "notes_on_the_results": {"notes": ["the search could add or remove atoms at the chemical potentials given, as if from a reservoir, and the interface energy includes what that gained; had the two crystals been their only source, with pure elements left over, the same cells would give 3.46 J/m², or less if those elements reacted in turn"]}, "run_times": ["structure search with the learned potential PET-MAD, 3 runs (92 to 228 atoms): 690 to 1,363 s each on 16 vCPUs (AMD EPYC).", "r²SCAN relaxation in our DFT code, 3 runs (92 to 228 atoms): 75 to 1,101 s each on 16 vCPUs (AMD EPYC, Intel Xeon).", "r²SCAN single point in our DFT code (228 atoms): 700 s on 16 vCPUs (AMD EPYC).", "r²SCAN single point in our DFT code, 2 runs (92 to 226 atoms): 37 to 135 s each on 16 vCPUs (AMD EPYC)."]}